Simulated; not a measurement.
{"material": "amorphous SiO₂/largely crystalline HfO₂ with an oxide layer of Tl, at 3.6×10¹⁴ cations/cm²", "family": "thinner and thicker dipole layers between amorphous silica and largely crystalline hafnia", "design": {"dopant": "Tl", "codopant": null, "share": 50, "cations": 4}, "added_cations_1e14_per_cm2": {"Tl": 3.63}, "method": "Learned potentials made this structure. NEP89 quenched the two films, and PET-MAD relaxed them, and then, with every mass set to 25 u, melted the middle of the stack at 5000 K, held it at 3200 K for 4.5 ps, cooled it to 1400 K in 9 ps and then to 100 K, and relaxed it. r²SCAN at 500 eV (PAW, Γ point, dipole correction) then relaxed it for up to 12 steps, towards 0.12 eV/Å. Atoms tagged 0 stayed where the potentials put them, and those tagged 2 moved as one body. The undoped stacks' and crystalline oxides' values were calculated beforehand in the DFT code, with the same PAW files. A threshold shift is the vacuum step of a blank, which is the same stack with a layer of HfO₂, less this stack's. The blank's layer has as many cations as this one. What HSE06 adds to the blank is taken from a blank with eight. No cell was tested for whether bonds still join the silica to the hafnia.", "check_against_measurements": "At this dose the method failed its check. With La, Al and Y, mean shifts from the blank were 0.165 V off, where predicting no shift gives 0.166, though the three came out in the measured order. From the stack with no layer, which wasn't the check's zero, they were 0.05 V off. The measured values were interpolated or scaled from other doses, and the other elements and quantities are unchecked at this one. No measured shift was compared for Tl.", "limits": "There is no silicon channel, gate metal or fixed charge, and the layer was put at the interface by hand. The potentials have no explicit long-range electrostatics. PET-MAD's energies favour large dipoles more than r²SCAN's do, so it probably exaggerates differences between layers. The slab's free faces can set its gap. The melt's height is fixed by an assumed volume for each oxide, which the added thickness mostly repeats.", "note": "This is one small glass. Its step scatters from glass to glass by 0.6 to 1.2 V, depending on the layer, so only the mean of many is a prediction. A state's shares are as the DFT code divides it among the atoms, and another division would give other shares.", "zero_of_the_shifts": "The blank only adds HfO₂ to HfO₂, which should shift nothing, yet its vacuum step lies 0.21 ± 0.05 V from that of the stack with no layer, for an unknown cause. So the zero of these shifts is unsure by about that much, and those from the blank were mostly more negative than the measured ones.", "threshold_shift_of_all_cells_V": {"mean": -0.675, "standard_error": 0.078, "cells": 127, "mean_from_the_stack_with_no_layer": -0.463}, "r2SCAN": {"vacuum_step_hafnia_less_silica_eV": -0.764, "slab_gap_eV": 3.473, "highest_filled_state_shares": {"O": 0.71, "Si": 0.02, "Hf": 0.04, "Tl": 0.23}, "lowest_empty_state_shares": {"O": 0.37, "Si": 0.02, "Hf": 0.28, "Tl": 0.33}, "threshold_shift_V": -0.699, "largest_force_left_eV_per_angstrom": 0.096, "dopants": {"Tl": {"effective_coordination_number": 3.44, "oxygen_bond_angstrom": 2.592, "share_of_its_oxygens_on_Si": 0.23, "share_of_its_oxygens_on_Hf": 0.77}}, "Si_O_Si_bridges": 47, "oxygens_on_one_Si": 2, "O_O_bonds": 0}, "structure_from_the_learned_potentials": {"cell_angstrom": [10.5, 10.5, 28.0], "elements": "O Si O Si O O Si Si O Si O Si O O O O Si O O O O Si Si O O O Si O O O O O Si O O O O Si O O O O Si O O Si Si Si O O O Si O O Si O O O O O O Si Si O O O O O Si Si Si Si O O O O O Hf O Hf O Hf O O O O Hf O O O Hf O O O Hf Hf O O O O O Hf O O O Hf O O O O O Hf Hf Hf Hf Hf Hf O O Hf O O O O Hf Hf O Hf O O Hf O Hf O O O O Hf Hf Hf O O O O Tl O Tl Tl O Tl", "tags": "110001111000001110101000011001101010100010010100000011001001111111111100121211121111221212211211111221221222122112122122212212122222111122121211111111", "positions_angstrom": [[3.021, 10.2, 12.943], [6.249, 2.655, 11.106], [5.775, 4.204, 5.688], [0.482, 7.724, 6.331], [7.397, 4.171, 7.698], [2.547, 3.784, 10.146], [5.765, 10.283, 10.94], [3.802, 8.841, 12.424], [7.011, 3.398, 12.328], [7.151, 4.893, 6.251], [1.87, 5.605, 8.567], [2.647, 4.184, 8.577], [4.549, 8.046, 6.589], [10.038, 4.964, 7.563], [7.116, 2.511, 9.782], [7.044, 5.246, 10.544], [6.293, 6.543, 9.96], [0.224, 9.252, 5.787], [7.454, 7.683, 9.912], [6.677, 8.81, 7.702], [5.754, 1.222, 11.655], [1.114, 0.074, 6.24], [10.056, 5.0, 5.932], [2.691, 8.866, 8.492], [0.391, 0.531, 7.608], [0.95, 5.519, 12.375], [3.5, 3.642, 11.427], [0.072, 7.45, 7.907], [1.223, 1.496, 5.458], [10.165, 5.78, 10.068], [0.79, 1.025, 12.16], [8.544, 4.627, 5.427], [3.179, 9.566, 9.837], [0.797, 4.043, 5.451], [4.931, 3.467, 10.715], [3.434, 2.932, 5.743], [7.178, 10.143, 10.212], [5.918, 7.465, 7.22], [4.088, 4.281, 7.842], [10.306, 6.548, 5.449], [3.958, 7.435, 13.249], [8.363, 1.619, 7.793], [0.286, 5.98, 8.587], [10.18, 3.374, 11.266], [2.669, 10.062, 6.293], [7.322, 4.984, 12.135], [9.507, 0.617, 8.415], [7.537, 9.067, 9.048], [5.611, 6.534, 8.513], [2.092, 7.518, 6.279], [8.942, 9.605, 8.52], [4.738, 3.371, 6.645], [8.993, 1.445, 12.703], [9.783, 1.127, 9.968], [7.131, 2.637, 8.182], [1.788, 3.089, 7.705], [8.85, 5.367, 12.395], [5.706, 2.26, 7.416], [6.842, 6.506, 6.283], [6.211, 5.803, 13.035], [4.744, 9.993, 9.71], [9.983, 1.767, 11.454], [4.721, 6.201, 12.46], [5.04, 6.764, 10.969], [3.718, 4.92, 12.426], [3.012, 8.496, 11.047], [5.361, 9.286, 12.156], [2.509, 0.44, 10.388], [2.363, 0.88, 11.964], [10.238, 4.998, 11.52], [1.808, 2.898, 6.067], [3.081, 8.616, 6.927], [10.21, 5.667, 16.59], [1.975, 9.028, 22.569], [3.101, 0.934, 16.61], [5.475, 9.026, 22.565], [4.073, 5.952, 16.703], [2.358, 2.806, 16.119], [0.089, 0.506, 16.841], [3.726, 2.628, 22.131], [0.638, 3.145, 17.338], [3.951, 1.462, 18.447], [8.82, 2.76, 15.471], [7.121, 4.954, 16.893], [3.728, 4.098, 20.74], [7.227, 4.097, 20.749], [1.833, 9.834, 17.175], [1.984, 6.585, 22.513], [3.348, 3.275, 17.965], [0.224, 4.101, 20.752], [7.224, 2.624, 22.135], [3.161, 8.604, 17.76], [5.458, 0.193, 18.956], [8.974, 6.584, 22.52], [3.869, 6.859, 18.434], [10.467, 1.649, 18.48], [1.17, 2.054, 14.706], [7.712, 7.797, 16.465], [1.961, 5.964, 18.847], [1.978, 3.777, 22.561], [7.229, 1.372, 20.549], [7.202, 1.173, 18.403], [3.733, 6.626, 20.555], [0.217, 1.375, 20.554], [5.403, 5.304, 18.915], [5.478, 5.215, 21.037], [0.222, 9.346, 20.755], [7.228, 6.624, 20.558], [7.435, 0.103, 16.793], [3.724, 9.346, 20.748], [8.973, 3.775, 22.569], [9.021, 4.137, 16.968], [0.11, 6.635, 18.308], [3.726, 7.877, 22.142], [9.834, 1.318, 14.6], [0.225, 7.88, 22.148], [8.975, 5.216, 21.045], [1.921, 0.437, 18.871], [5.476, 1.332, 22.501], [7.225, 7.876, 22.145], [3.724, 1.371, 20.549], [9.016, 0.108, 18.893], [7.227, 9.344, 20.751], [5.476, 6.582, 22.514], [8.981, 9.27, 16.981], [0.223, 2.628, 22.139], [4.141, 3.44, 15.46], [5.476, 10.46, 21.032], [0.227, 6.627, 20.563], [8.973, 9.027, 22.573], [1.973, 10.463, 21.038], [5.472, 3.774, 22.562], [7.303, 6.724, 18.233], [5.733, 2.381, 17.699], [8.694, 2.628, 18.349], [8.952, 7.897, 18.613], [1.973, 1.336, 22.506], [8.973, 10.464, 21.039], [5.108, 4.315, 17.083], [1.978, 5.217, 21.039], [0.468, 8.364, 17.133], [8.971, 1.333, 22.512], [9.02, 5.321, 18.861], [5.683, 7.831, 18.352], [6.076, 1.756, 14.731], [9.409, 9.868, 14.934], [5.555, 8.87, 16.078], [8.923, 8.411, 13.161], [3.082, 2.313, 12.257], [1.581, 5.224, 14.498]]}, "structure_after_r2SCAN": {"cell_angstrom": [10.5, 10.5, 28.0], "elements": "O Si O Si O O Si Si O Si O Si O O O O Si O O O O Si Si O O O Si O O O O O Si O O O O Si O O O O Si O O Si Si Si O O O Si O O Si O O O O O O Si Si O O O O O Si Si Si Si O O O O O Hf O Hf O Hf O O O O Hf O O O Hf O O O Hf Hf O O O O O Hf O O O Hf O O O O O Hf Hf Hf Hf Hf Hf O O Hf O O O O Hf Hf O Hf O O Hf O Hf O O O O Hf Hf Hf O O O O Tl O Tl Tl O Tl", "tags": "110001111000001110101000011001101010100010010100000011001001111111111100121211121111221212211211111221221222122112122122212212122222111122121211111111", "positions_angstrom": [[2.967, 10.201, 12.94], [6.236, 2.671, 11.094], [5.775, 4.204, 5.688], [0.482, 7.724, 6.331], [7.397, 4.171, 7.698], [2.54, 3.771, 10.133], [5.751, 10.295, 10.928], [3.78, 8.857, 12.42], [6.969, 3.421, 12.322], [7.151, 4.893, 6.251], [1.87, 5.605, 8.567], [2.647, 4.184, 8.577], [4.549, 8.046, 6.589], [10.038, 4.964, 7.563], [7.118, 2.527, 9.778], [7.039, 5.255, 10.541], [6.297, 6.556, 9.961], [0.224, 9.252, 5.787], [7.462, 7.685, 9.902], [6.677, 8.81, 7.702], [5.75, 1.234, 11.634], [1.114, 0.074, 6.24], [10.056, 5.0, 5.932], [2.691, 8.866, 8.492], [0.391, 0.531, 7.608], [0.97, 5.519, 12.319], [3.49, 3.645, 11.418], [0.072, 7.45, 7.907], [1.223, 1.496, 5.458], [10.132, 5.802, 10.046], [0.754, 1.058, 12.14], [8.544, 4.627, 5.427], [3.161, 9.574, 9.837], [0.797, 4.043, 5.451], [4.915, 3.462, 10.686], [3.434, 2.932, 5.743], [7.156, 10.149, 10.192], [5.918, 7.465, 7.22], [4.088, 4.281, 7.842], [10.306, 6.548, 5.449], [3.946, 7.448, 13.24], [8.363, 1.619, 7.793], [0.286, 5.98, 8.587], [10.194, 3.401, 11.186], [2.669, 10.062, 6.293], [7.319, 4.994, 12.13], [9.507, 0.617, 8.415], [7.537, 9.067, 9.048], [5.611, 6.534, 8.513], [2.092, 7.518, 6.279], [8.942, 9.605, 8.52], [4.738, 3.371, 6.645], [8.919, 1.531, 12.596], [9.801, 1.136, 9.937], [7.131, 2.637, 8.182], [1.788, 3.089, 7.705], [8.853, 5.34, 12.391], [5.706, 2.26, 7.416], [6.842, 6.506, 6.283], [6.202, 5.814, 13.03], [4.725, 10.003, 9.704], [9.97, 1.809, 11.404], [4.713, 6.212, 12.447], [5.05, 6.795, 10.969], [3.723, 4.933, 12.389], [3.004, 8.502, 11.042], [5.334, 9.312, 12.15], [2.48, 0.441, 10.383], [2.327, 0.894, 11.954], [10.243, 5.014, 11.495], [1.808, 2.898, 6.067], [3.081, 8.616, 6.927], [10.078, 5.893, 16.367], [1.853, 9.248, 22.342], [2.994, 1.15, 16.392], [5.353, 9.246, 22.338], [3.987, 6.2, 16.47], [2.246, 3.01, 15.914], [-0.029, 0.735, 16.622], [3.604, 2.849, 21.904], [0.539, 3.368, 17.152], [3.839, 1.68, 18.231], [8.69, 2.924, 15.296], [7.008, 5.165, 16.656], [3.606, 4.318, 20.513], [7.105, 4.317, 20.522], [1.72, 10.056, 16.951], [1.862, 6.805, 22.286], [3.254, 3.491, 17.754], [0.103, 4.321, 20.525], [7.102, 2.844, 21.908], [3.071, 8.825, 17.473], [5.343, 0.425, 18.727], [8.852, 6.804, 22.293], [3.745, 7.083, 18.206], [10.345, 1.878, 18.269], [1.037, 2.288, 14.534], [7.614, 8.008, 16.22], [1.843, 6.192, 18.607], [1.857, 3.997, 22.334], [7.107, 1.592, 20.322], [7.079, 1.41, 18.183], [3.611, 6.846, 20.328], [0.096, 1.595, 20.327], [5.284, 5.526, 18.678], [5.356, 5.436, 20.81], [0.101, 9.567, 20.528], [7.106, 6.845, 20.331], [7.31, 0.313, 16.589], [3.602, 9.566, 20.521], [8.851, 3.996, 22.342], [8.896, 4.346, 16.74], [-0.018, 6.851, 18.098], [3.604, 8.098, 21.914], [9.737, 1.46, 14.484], [0.103, 8.1, 21.921], [8.853, 5.436, 20.818], [1.809, 0.638, 18.643], [5.354, 1.552, 22.274], [7.103, 8.097, 21.918], [3.602, 1.592, 20.322], [8.899, 0.33, 18.669], [7.105, 9.564, 20.523], [5.355, 6.802, 22.287], [8.869, 9.497, 16.828], [0.102, 2.848, 21.912], [3.983, 3.698, 15.235], [5.354, 10.68, 20.805], [0.105, 6.847, 20.336], [8.851, 9.248, 22.346], [1.852, 10.684, 20.81], [5.351, 3.994, 22.334], [7.169, 6.919, 18.012], [5.625, 2.599, 17.439], [8.582, 2.85, 18.131], [8.802, 8.099, 18.417], [1.851, 1.556, 22.278], [8.852, 10.684, 20.811], [4.986, 4.536, 16.844], [1.856, 5.437, 20.812], [0.349, 8.594, 16.993], [8.849, 1.554, 22.285], [8.899, 5.528, 18.632], [5.573, 8.057, 18.121], [5.943, 1.835, 14.614], [9.313, 10.001, 14.806], [5.383, 9.088, 15.897], [8.292, 8.202, 13.662], [3.082, 2.308, 12.242], [1.607, 5.737, 14.485]]}, "run_times": ["melt and quench of 2 cells with the learned potential PET-MAD, 64 runs (150 atoms): 1,851 to 4,333 s each on 4 vCPUs (AMD EPYC, Intel Xeon).", "r²SCAN relaxation, 127 runs (150 atoms): 107 to 1,980 s each on 16 vCPUs (AMD EPYC, Intel Xeon).", "HSE06 single point, 4 runs (150 atoms): 478 to 861 s each on 16 vCPUs (AMD EPYC, Intel Xeon)."]}